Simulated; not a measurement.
{"formula": "GaAlAs2", "space_group": "I-42d", "property": "point defect", "of": {"defect": "As on Ga's site"}, "method": {"name": "HSE06 supercell at one k-point, with the atoms held where r²SCAN left them after a search in PBEsol, and corrected for its size", "program": "VASP 6.6.1, with our DFT code for the band gap and the permittivities, and pydefect 0.10.1 for the correction"}, "notes": ["Charges from +2 to 0 were calculated, in a supercell of 48 atoms whose images lie 10.6 Å apart. There, at one mean-value k-point, away from Γ, VASP relaxed nine defect structures with PBEsol, and then, with r²SCAN, the best at each charge that the defect held. A relaxation stops, often at its first step in the second functional, once it is predicted to gain under 4 meV more in the first or 8 meV in the second, and that gain is counted. One that runs out of steps may have up to 50 meV left. The size correction (after Kumagai and Oba) uses a static permittivity of 11.7.", "Only the nearest neighbours are listed, so longer bonds may be left out.", "The remaining notes are on the crystal's structure and ground state.", "The gap in r²SCAN is typically 20 to 30% too narrow, by our tests."], "caution": "Some of these results are doubtful; see the notes after them.", "structure": {"cell": {"a": 5.672, "c": 11.349}, "sites": [["Ga", "4a", 0, 0, 0], ["Al", "4b", 0, 0, 0.5], ["As", "8d", 0.2501, 0.25, 0.125]], "relaxed_in": "r²SCAN", "starting_structure": "a calculated one from the Alexandria database"}, "values": {"host_band_gap_eV": 2.08, "stable_charges": [2, 1, 0], "further_charges_may_be_stable": true, "transition_levels": [{"charges": "+2/+1", "above_valence_band_eV": 0.55, "below_conduction_band_eV": 1.53}, {"charges": "+1/0", "above_valence_band_eV": 0.98, "below_conduction_band_eV": 1.09}]}, "ground_state": {"method": "r²SCAN", "program": "our DFT code", "energy_above_hull_meV_per_atom": 4, "magnetic_order": "none"}, "notes_on_the_results": {"notes": ["VASP then ran HSE06 on three of the defect's structures and on the perfect cell, with the atoms held. Those are the states that were stable in r²SCAN or might become so, and the hybrid hasn't tested any other charge. The valence-band top is the perfect cell's highest level, moved by r²SCAN's step from its k-point to the true top, and the gap of 2.1 eV is HSE06's by our DFT code.", "As the Fermi level rises through the gap, the defect's charge goes from +2 to +1, then 0. (+2/+1) lies 0.55 eV above the valence-band top and 1.53 eV below the conduction-band bottom. (+1/0) lies 0.98 eV above the valence-band top and 1.09 eV below the conduction-band bottom. No negative state was found to be stable in the gap.", "Counting from the valence-band top, the study from r²SCAN's energies, in the same gap, has (+2/+1) at 0.40 eV; (+1/0) at 0.87 eV.", "At a charge of +2, it has 4 As at 2.48 Å, where Ga had 4 As at 2.46 Å. At a charge of +1, with one unpaired electron and 81% of the atoms' spin on five As, it has 4 As at 2.54 Å, where Ga had 4 As at 2.46 Å. At a charge of 0, it has 4 As at 2.59 Å, where Ga had 4 As at 2.46 Å.", "No run was made at a negative charge, since the search stops where PBEsol shows no level of the defect's own for more electrons, so such a state isn't ruled out.", "Another form of this crystal is 1 meV per atom lower, so this one may be unstable to a distortion that this supercell can't hold."], "on_the_method": {"known_error": "This sort of defect wasn't checked systematically, but donors' levels deeper than 0.1 eV were 0.3 eV from measured ones on average, and anion vacancies' 0.5 eV."}}, "run_times": {"this_property": ["Our DFT code, r²SCAN single point (8 atoms, 75 k-points): 6 s on 4 vCPUs (AMD EPYC).", "Our DFT code, HSE06 single point with band energies (8 atoms, 75 k-points, bands at 3 k-points): 44 s on 16 vCPUs (AMD EPYC).", "Our DFT code, r²SCAN single point with band energies (8 atoms, 5×5×5 k-mesh, bands at 4 k-points): 7 s on 4 vCPUs (AMD EPYC).", "Our DFT code, r²SCAN DFPT Γ-point phonons, permittivity and Born charges with their ground state (8 atoms, 75 k-points, 7×7×7 k-mesh for the density and further k-points of its own for the field's response): 45 s on 16 vCPUs (AMD EPYC).", "pydefect, finite-size charge corrections, 9 runs: 2 to 3 s each on 4 vCPUs (AMD EPYC), summing to 21 s.", "Its runs, timed or not, include those on the perfect crystal, and the semilocal search for the defect's structures."]}}